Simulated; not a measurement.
{"formula": "LaGaO3", "space_group": "Pnma", "property": "barrier to an ion's migration", "of": {"ion": "O", "charge": -2, "mechanism": "vacancy", "path": "the easiest that leads in all three directions"}, "method": {"name": "r²SCAN in a supercell, on paths from nudged elastic bands in the learned potential PET-MAD", "program": "The DFT code, with UPET 0.3.1 and ASE 3.30 for the paths", "known_error": "For doubly charged ions in crystals without moments we have compared only four barriers with measurements, which plain r²SCAN missed by 0.1 to 0.3 eV, three of them too low."}, "notes": ["The barrier is the least energy, above the lowest form of one isolated vacancy, at which the hops that were found join into one network in three directions. The energy to make the vacancy, its binding to other defects, and zero-point motion are left out.", "The supercell has 80 atoms and repeats every 11.0 Å, with the crystal's lattice held. The vacancy is made by removing O²⁻, against a uniform background charge, so no polaron goes with it.", "The potential's own figures and the size corrections come from structures that the learned potential PET-MAD relaxed and DFT didn't. The potential was trained on r²SCAN, and has no notion of charge.", "Each energy has its own size correction, for the strain between the defect and its periodic copies, which the potential finds in a cell of 320 atoms. By a sum over point charges, the charge's interaction with its copies makes the barrier too high by about 0.5 eV divided by the static permittivity, which wasn't calculated.", "The limiting hop is that of DFT's path, and needn't be the one that sets the potential's own barrier.", "An element's sites are numbered in the order in which the structure lists them.", "The search follows a limited number of forms and hops, and can miss a lower path.", "Fixed settings of the search for hops, unless a run says otherwise: BFGS relaxes the defect's forms to 0.015 eV/Å or for 150 steps, whichever comes first. Each hop is first relaxed halfway along, in up to 5 of the roomiest ways past the atoms in between. Only hops that may bear on a barrier, and a few more, get a band, by one of those ways. Another way gets one only if its middle lies below that band's top, so a lower way can be missed. A band starts with 5 to 9 images between its ends, and has springs of 1 eV/Å² and the improved tangent. FIRE moves it to 0.3 eV/Å or for 25 steps, and then, with its top image climbing and looser limits for the others, to 0.04 eV/Å or for 80 steps. A band that passes a resting place is split there. A top image that hasn't settled is then moved on its own, by BFGS. A hop is given up if its ends relax to other places, if over 0.12 eV/Å is left on its top image, or if an atom jumps over 2.2 Å between images. In a larger cell BFGS relaxes each form and saddle to 0.01 eV/Å or for 110 steps, with a saddle kept from moving along its unstable mode, or along its band if none is found. It counts as lost there if its fastest atom's distance to one of its 4 nearest neighbours changes by over 0.3 Å. Any band still running 120 minutes into the search is stopped, and so is any relaxation at 180 minutes.", "Fixed settings of the denser bands in PET-MAD: up to 12 hops that still have no saddle, and may decide the easiest path or the barrier that was asked for, get such bands from two starts, and keep the lower. Those have 7 to 35 images between their ends, whatever number the run has set, and springs of 5 eV/Å². FIRE moves them whole for up to 250 steps, and only then do their top images climb, by BFGS. They are given up 220 minutes into the search, and in this potential the search's other two limits on time are 180 minutes longer than usual.", "Fixed settings of DFT's correction of a hop: it takes up to 10 quasi-Newton steps, which start from the potential's force constants and move no atom over 0.2 Å. They end once the next is predicted to change the energy by under 0.02 eV, or 0.06 after the last that is allowed, and that change is added. A saddle whose first forces reach 0.15 eV/Å (rms) is also tested by a step off it, if any step is left.", "The remaining notes are on the crystal's structure and ground state.", "The gap in r²SCAN is typically 20 to 30% too narrow, by our tests."], "values": {"barrier_in_all_three_directions_eV": 0.39, "hops_calculated_in_DFT": [{"between": "O2 and O2", "length_Å": 2.83, "saddle_above_the_lowest_form_eV": 0.34}, {"between": "O2 and O1", "length_Å": 2.81, "direction": "along ⟨221⟩", "saddle_above_the_lowest_form_eV": 0.37}, {"between": "O2 and O2", "length_Å": 2.76, "direction": "in the ac plane", "saddle_above_the_lowest_form_eV": 0.39}], "energy_above_the_lowest_form_eV": {"O2": 0.0, "O1": 0.02}, "neighbours_of_the_moving_ion": {"at_the_limiting_saddle": "1 Ga at 1.81 Å and 2 La at 2.27 to 2.41 Å", "nearest_other_atom_there": "O at 2.61 Å", "nearest_Ga_there_had_they_not_moved": "1.69 Å", "nearest_Ga_when_it_is_on_its_lattice_site": "2 at 1.98 Å"}, "size_correction_in_the_barrier_eV": -0.04, "by_the_learned_potential_alone": {"barrier_in_all_three_directions_eV": 0.48, "energies_along_the_limiting_hop_without_size_correction_eV": [0.21, 0.23, 0.32, 0.02, 0.01, 0.25, 0.49, 0.23, 0.02, 0.03, 0.33, 0.22, 0.2], "limiting_hop_bows_by_Å": 0.3}}, "structure": {"cell": {"a": 5.501, "b": 7.782, "c": 5.523}, "sites": [["La", "4c", 0.0203, 0.25, 0.4947], ["Ga", "4a", 0, 0, 0], ["O", "4c", -0.0086, 0.25, 0.9307], ["O", "8d", 0.2262, 0.5371, 0.7267]], "relaxed_in": "r²SCAN", "starting_structure": "a measured one from the Crystallography Open Database"}, "ground_state": {"method": "r²SCAN", "program": "dft", "energy_above_hull_meV_per_atom": 0, "magnetic_order": "none"}, "notes_on_the_results": {"notes": ["As the potential relaxes it, without DFT, the vacancy is lowest at O2. It is as low at O1.", "In the potential, and before any correction for the cell's size, the limiting hop has a resting place on the way, 0.47 eV below the saddle.", "On the potential's vacancy and saddle, r²SCAN found forces of 0.11 eV/Å (rms). Relaxing them in r²SCAN moved atoms by up to 0.07 Å. That took 1 step for the vacancy and 1 step for the saddle.", "Of 12 candidate hops, the potential has a finished band for 9. With no correction for the cell's size, it has the limiting hop's top at 0.49 eV. The lowest hops that this calculation left to the potential are one from O2 to O1, of 2.82 Å, with its top at 0.44 eV; one from O2 to O1, of 2.80 Å, at 0.57 eV; one from O2 to O1, of 2.79 Å, at 0.57 eV. Those with no finished band include one from O2 to O2, of 3.31 Å along b, whose roughly relaxed middle lies at 1.88 eV.", "The easiest path, which crosses the crystal along c, takes 0.34 eV, by a calculation that rests partly on structures which only the potential relaxed.", "In the supercell the potential has 0.49 eV for the saddle that limits its own easiest path, and on the same structures, with no atom moved, a second potential, PET-OMat, has 0.55 eV."]}, "run_times": {"this_property": ["The learned potential PET-MAD, relaxations and nudged elastic bands for a vacancy's hops, then single points of the smaller cell in PET-OMat (79 atoms, at least 9 paths, minima and saddles relaxed again with 319 atoms): 22 min on 16 vCPUs (AMD EPYC).", "The learned potential PET-MAD, finite-difference Hessian to precondition DFT's steps, 5 runs (79 atoms): 69 to 81 s each on 4 vCPUs (Intel Xeon), summing to 6.1 min.", "r²SCAN single point, 8 runs (79 atoms, 1 k-point, charged cell): 18 to 27 s each on 4 vCPUs (AMD EPYC), summing to 2.9 min.", "r²SCAN single point, 2 runs (79 atoms, 1 k-point, charged cell): 15 to 26 s each on 4 vCPUs (AMD EPYC).", "Together these used 6.4 vCPU-hours."]}}